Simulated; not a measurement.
{"formula": "La2Pd3Zn4Ga", "space_group": "P-4m2", "property": "relaxed structure and formation energy", "method": {"name": "r²SCAN", "program": "dft", "known_error": "On alloys and other crystals with few anions or none in our tests, it missed measured formation enthalpies by 0.05 eV per atom and volumes by 1.5% on average. Its competing phases and elements may have used any of our builds. Put on one zero, their energies agreed within 0.13 meV per atom in nine of ten, but about one magnetic run in fifty ended in another state."}, "notes": ["The hull is built from a list of measured and predicted phases of these elements, in the same method. Most of those were relaxed by a learned potential and then loosely by DFT, which in a few left the potential's cell as it was.", "In our tests the cohesive energies of 22 transition metals missed by 0.4 eV per atom on average, and a compound carries its elements' errors in proportion.", "The states at the Fermi level are averaged over about 0.1 eV.", "A label such as Pd1 counts that element's sites, in the structure's order.", "Our list of phases has no other structure of this formula, so none was compared."], "structure": {"cell": {"a": 4.267, "c": 10.676}, "sites": [["La", "2g", 0, 0.5, 0.2453], ["Pd", "1a", 0, 0, 0], ["Pd", "2g", 0, 0.5, 0.631], ["Zn", "1c", 0.5, 0.5, 0.5], ["Zn", "1d", 0, 0, 0.5], ["Zn", "2g", 0, 0.5, 0.8689], ["Ga", "1b", 0.5, 0.5, 0]], "relaxed_in": "r²SCAN", "before_relaxation": {"source": "a calculated one from the Alexandria database", "space_group": "P-4m2", "cell": {"a": 4.167, "c": 11.407}, "sites": [["La", "2g", 0, 0.5, 0.2541], ["Pd", "1a", 0, 0, 0], ["Pd", "2g", 0, 0.5, 0.6394], ["Zn", "1c", 0.5, 0.5, 0.5], ["Zn", "1d", 0, 0, 0.5], ["Zn", "2g", 0, 0.5, 0.865], ["Ga", "1b", 0.5, 0.5, 0]]}}, "values": {"formation_energy_eV_per_atom": -0.632, "energy_above_hull_meV_per_atom": 51, "cohesive_energy_eV_per_atom": 3.52, "band_gap_eV": 0.0, "states_at_fermi_level_per_eV_per_atom": 0.53, "unenhanced_sommerfeld_coefficient_mJ_per_K2_per_mol_of_atoms": 1.26, "density_g_per_cm3": 7.93, "volume_Å3_per_atom": 19.44, "magnetic_order": "none", "dimensions_of_bonding": 3, "is_polar": false, "nearest_neighbours_Å": {"Pd–Zn": 2.54, "Zn–Ga": 2.55, "La–Zn": 3.25}, "neighbours": {"La": "8 Zn (4 at 3.25 and 4 at 3.46 Å), 6 Pd (4 at 3.29 and 2 at 3.38 Å) and 2 Ga at 3.38 Å", "Pd1": "4 Zn at 2.55 Å, 4 Ga at 3.02 Å and 4 La at 3.38 Å [distorted cuboctahedron]", "Pd2": "5 Zn (1 at 2.54 and 4 at 2.55 Å) and 4 La at 3.29 Å", "Zn1 and Zn2": "4 Pd at 2.55 Å, 4 Zn at 3.02 Å and 4 La at 3.46 Å [distorted cuboctahedron]", "Zn3": "3 Pd (1 at 2.54 and 2 at 2.55 Å), 2 Ga at 2.55 Å and 4 La at 3.25 Å", "Ga": "4 Zn at 2.55 Å, 4 Pd at 3.02 Å and 4 La at 3.38 Å [distorted cuboctahedron]"}, "lowest_mixture_of_other_formulas": [{"formula": "LaPd2Zn3", "space_group": "P6/mmm", "share_of_atoms": 0.8, "formation_energy_eV_per_atom": -0.64, "structure_is_by_analogy": true}, {"formula": "LaGa2", "space_group": "P6/mmm", "share_of_atoms": 0.1, "formation_energy_eV_per_atom": -0.819, "structure_is_from": "the Materials Project"}, {"formula": "LaPdGa", "space_group": "Pnma", "share_of_atoms": 0.1, "formation_energy_eV_per_atom": -0.89, "structure_is_by_analogy": true}], "energy_above_that_mixture_meV_per_atom": 51}, "notes_on_the_results": {"notes": ["DFT reaches this structure both by itself and after a learned potential has taken the relaxation's first steps. No distortion of lower symmetry was looked for, except any that an order of spins or orbitals brings, so the crystal may be unstable against one.", "The formation energy is relative to double hcp La, fcc Pd (ferromagnetic in r²SCAN, unlike the real metal; the moments lower that metal by about 10 meV per Pd atom), hcp Zn and α-Ga.", "No lower state came from starting with parallel or opposed spins."]}, "run_times": {"relaxation_and_ground_state": ["The learned potential PET-MAD, first guess at the structure, which DFT may not use (10 atoms): 11 s on 4 vCPUs (AMD EPYC).", "r²SCAN single point, 9 runs (10 atoms): from 13 s (192 k-points, light settings) to 35 s (192 k-points, spin-polarised, light settings) on 4 vCPUs (AMD EPYC), summing to 3.2 min.", "r²SCAN single point, 4 runs (20 atoms, spin-polarised, light settings): from 19 s (98 k-points) to 27 s (96 k-points) on 16 vCPUs (AMD EPYC), summing to 93 s.", "r²SCAN relaxation, 3 runs (10 atoms): from 15 s (100 k-points, 4 steps) to 44 s (196 k-points, 6 steps) on 4 vCPUs (AMD EPYC), summing to 93 s.", "r²SCAN single point with band energies (10 atoms, 256 k-points, bands at 130 k-points): 18 s on 16 vCPUs (AMD EPYC).", "Together these used 49 vCPU-minutes."]}}